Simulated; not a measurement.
{"subject": "A step of wet etching: the Si–N bond of Si(NH₂)₂F–NHSiH₃, attacked in water by HF with H₃O⁺, with 3 further water molecules", "context": "The cluster is a free molecule that stands for one site of silicon nitride, with no lattice to hold it. The etchant is met in acidified HF. Clusters and etchants are crossed systematically, so this needn't be a workable etch, and one step's rate isn't a film's etch rate.", "cluster_smiles": "N[Si:1](N)(F)[NH:2][SiH3]", "etchant_smiles": "[FH:3].[OH3+]", "numbered_atoms": "1 is the centre, 2 leaves it, and 3 or an atom like it attacks. Protons on N, O, S and halogens are free to move, so the names are of the starting forms.", "total_charge": 1, "method": {"search": "A learned potential (OrbMol-v2), with a correction for the solvent that we fitted to DFT, searched at random for the complexes, intermediates and saddles, with protons passing directly or by way of the other molecules. It kept only paths on which the named etchant breaks the named bond, though a water may bind the centre too, and which leave the cluster's other bonds whole. So an attack by another of the molecules, on another bond or on a capping group may be faster. Most of that search ran on a quicker network that we taught to copy the potential, which then refined the lowest. All structures are closed shells, so no path by way of radicals, or of the solid's own electrons and holes, was searched.", "structures_and_vibrations": "B3LYP-D4 in PySCF, in a C-PCM continuum of water with SMD's radii (but at least 2 Å for metals), then converged the lowest candidates, followed each saddle downhill to both its ends by relaxations in short steps, and gave the vibrations, by differences of its forces. Its basis is def2-SVP on H to F, and def2-TZVP on heavier atoms without the main groups' f functions, with diffuse functions on N, chalcogens and halogens. Every structure, vibration and energy here is from DFT or beyond. ", "energies": "Final energies are single points by PySCF, in the def2-TZVPD basis with density fitting, in SMD's continuum of water at 25 °C, with SMD18's radii for Br and I and at least 2 Å for each metal. Elements past Kr have def2's scalar-relativistic core potentials, and there is no other relativity, no spin–orbit coupling and no counterpoise correction. The second continuum is C-PCM, with 1.2 times the van der Waals radii (1.32 Å for H, and at least 2.4 Å for metals) and no surface tensions. The values in a vacuum are on the same structures. There most ions with two or more negative charges don't bind their last electrons, which only the basis holds in. CCSD(T) is a composite estimate of its basis limit in a vacuum, with ωB97M-V's solvation energy added: Hartree–Fock in quadruple zeta, MP2's correlation extrapolated from triple and quadruple zeta (both by PySCF), and Psi4's DLPNO-CCSD(T) less its local MP2 in triple zeta, with its normal cut-offs, but for a tight one on pairs and looser ones on triples. The bases are jun-cc-pV(n+d)Z for H, B to F and Al to Cl, cc-pwCVnZ for the d block, and aug-cc-pwCVnZ less its highest diffuse shell for the heavier p block, with core potentials from Cu on. The d block's outer cores and the heavier p block's d shells are correlated, and other cores are frozen. On 14 small reactions of ours, the local approximation was 0.014 eV (0.6% of their mean size) from canonical CCSD(T) on average, and at most 0.04 eV (3%), and bound every complex a little too weakly.", "charges_and_bond_orders": "Charges, Wiberg's bond orders (both in intrinsic atomic orbitals) and frontier levels are ωB97M-V's in SMD. Atoms are numbered by their lines in that point's own structure, and angles are in degrees.", "free_energies": "A free energy adds to each method's energy the zero-point and thermal terms of a rigid rotor and harmonic oscillator, with Grimme's free-rotor entropy for soft modes, at 1 mol/L. Each state is the lowest arrangement that was found for it, with no symmetry number or entropy of conformers, so values are for one bond. Changes of conformer and of hydrogen bonds, the moves of protons away from an intermediate's centre or within the reactants' and products' complexes, and a metal's uptake of water are all taken to be fast.", "barriers_and_rates": "The barrier is the largest rise in free energy along the path, from the separate reactants, their complex, or any intermediate that is reached before that rise's top. B3LYP-D4, with estimated thermal terms, judges which minima off the path are so reached. But where such a minimum seemed deep enough to raise the barrier, and its way in lay within about 30 kJ/mol of that top, ωB97M-V at 25 °C settles it for all methods. Every method's barrier is along the path that is lowest by ωB97M-V, which needn't be its own lowest. Rates are Eyring's, with no tunnelling or recrossing. The continuum is that of pure water at 25 °C at every temperature, which is a rough stand-in for a hot or concentrated bath, and its own entropy is counted in the energy. Bringing molecules together costs a gas's entropy here, so a barrier from the separate reactants probably grows too fast with temperature, by roughly 15 kJ/mol in 100 K, and these rates give no reliable activation energy."}, "known_errors": "These calculations missed their check against measurements, in every method. On 31 measured rates of molecules in water, ωB97M-V's barriers are 13 kJ/mol (17%) off on average, which is over a hundredfold in rate. It orders 49 of 53 clearly different pairs of molecules' rates rightly, but its differences are about as far off as the measured ones are large. Against 19 etch rates of Si, Ge and their compounds, each taken as one site's barrier, it's 27 kJ/mol (30%) off, and orders only 16 of 21 clear pairs rightly, so it doesn't predict selectivities. Its 22 activation energies are 30 kJ/mol (51%) too low on average. No molecule tested an oxidation, fluoride's attack on Si, or any bond of Si or Ge but Si–O, and nothing tested HfO₂, ZrO₂, a low-k film or any III–V compound but AlN. For Si–N bonds, ωB97M-V's barriers are 38 kJ/mol (40%) too low on average against six etch rates of silicon nitride, and they wrongly make it faster than silica in dilute HF. In our own tests, three new searches in place of the one, with an earlier and less thorough way of following them up, moved 102 barriers by 4 kJ/mol (6%) on average, 13 of them by over 10, and by at most 26. Converging and vibrating the structures again in a triple-zeta basis on every atom moved 21 smaller cases' barriers by 1.2 kJ/mol (1.4%) on average, and by at most 4. The forces leave out the grid's response. Adding it, on a finer grid, moved 34 structures' free energies by 0.3 kJ/mol on average (0.4% of a typical barrier), and by at most 3.", "separate_reactants": {"about": "The zero of every level is the cluster alone at 1 mol/L, and the etchant together with its waters at 1 mol/L, each in the continuum. That leaves out the coming together of HF and H₃O⁺ from a dilute bath, whose free energy is +21 kJ/mol by ωB97M-V at 1 mol/L, from three waters round each.", "cluster": {"centre": "Si2", "centre's_charge": 1.85, "centre's_neighbours": [{"atoms": "Si2–N5", "group": "NH(Si), which leaves", "length_ang": 1.715, "bond_order": 0.76, "charge": -1.21, "hydrogen_bonds_accepted": 0}, {"atoms": "Si2–N1", "group": "NH₂", "length_ang": 1.704, "bond_order": 0.82, "charge": -1.06, "hydrogen_bonds_accepted": 0, "angle_from_the_leaving_atom": 121}, {"atoms": "Si2–N3", "group": "NH₂", "length_ang": 1.691, "bond_order": 0.86, "charge": -1.05, "hydrogen_bonds_accepted": 0, "angle_from_the_leaving_atom": 106}, {"atoms": "Si2–F4", "group": "F", "length_ang": 1.635, "bond_order": 0.59, "charge": -0.6, "hydrogen_bonds_accepted": 0, "angle_from_the_leaving_atom": 104}], "highest_filled_eV": -9.524, "lowest_empty_eV": 0.815}, "etchant_with_its_waters": {"molecules": "HF + H₃O⁺ + 3 H₂O", "highest_filled_eV": -12.274, "imaginary_modes_counted_as_real_per_cm": ["30i"]}}, "mechanism": "associative: the centre takes a new group, and the bond breaks afterwards", "lowest_path_found": [{"point": "the reactants' complex", "molecules": "Si₂H₉N₃F⁺ + HF + 4 H₂O", "free_energy_at_25_C_kJ_per_mol": {"ωB97M-V": -12.2, "PBE0-D3(BJ)": -17.5, "r²SCAN-D4": -14.1, "LC-ωPBE-D3(BJ)": -13.3, "CCSD(T)": -13.4, "ωB97M-V in C-PCM": -13.8}, "energy_without_thermal_terms_by_ωB97M-V_kJ_per_mol": -78.7, "centre": "Si2", "centre's_charge": 1.9, "centre's_neighbours": [{"atoms": "Si2–N5", "group": "NH(Si), which leaves", "length_ang": 1.679, "bond_order": 0.87, "charge": -1.2, "hydrogen_bonds_accepted": 0}, {"atoms": "Si2–N1", "group": "NH₃", "length_ang": 1.812, "bond_order": 0.58, "charge": -0.82, "hydrogen_bonds_accepted": 0, "angle_from_the_leaving_atom": 112}, {"atoms": "Si2–N3", "group": "NH₂", "length_ang": 1.693, "bond_order": 0.86, "charge": -1.02, "hydrogen_bonds_accepted": 1, "angle_from_the_leaving_atom": 113}, {"atoms": "Si2–F4", "group": "F", "length_ang": 1.607, "bond_order": 0.64, "charge": -0.57, "hydrogen_bonds_accepted": 0, "angle_from_the_leaving_atom": 109}]}, {"point": "saddle 1", "what": "Between the two ends of its descents, Si2–F7 forms, H20 moves from F7 to O8, H22 moves from O8 to O11 and H29 moves from O11 to N3.", "unstable_mode_per_cm": "116i", "that_mode_mostly_changes": ["Si2–F7", "O8–H20", "F7–H20"], "free_energy_at_25_C_kJ_per_mol": {"ωB97M-V": -6.3, "PBE0-D3(BJ)": -4.2, "r²SCAN-D4": -7.2, "LC-ωPBE-D3(BJ)": -3.7, "CCSD(T)": -5.2, "ωB97M-V in C-PCM": -11.6}, "energy_without_thermal_terms_by_ωB97M-V_kJ_per_mol": -69.4, "centre": "Si2", "centre's_charge": 1.88, "centre's_neighbours": [{"atoms": "Si2–N5", "group": "NH(Si), which leaves", "length_ang": 1.688, "bond_order": 0.84, "charge": -1.19, "hydrogen_bonds_accepted": 0}, {"atoms": "Si2–N1", "group": "NH₃", "length_ang": 1.824, "bond_order": 0.56, "charge": -0.8, "hydrogen_bonds_accepted": 0, "angle_from_the_leaving_atom": 113}, {"atoms": "Si2–N3", "group": "NH₂", "length_ang": 1.7, "bond_order": 0.84, "charge": -1.02, "hydrogen_bonds_accepted": 1, "angle_from_the_leaving_atom": 126}, {"atoms": "Si2–F4", "group": "F", "length_ang": 1.627, "bond_order": 0.6, "charge": -0.59, "hydrogen_bonds_accepted": 0, "angle_from_the_leaving_atom": 103}, {"atoms": "Si2–F7", "group": "FH", "length_ang": 2.48, "bond_order": 0.12, "charge": -0.6, "hydrogen_bonds_accepted": 0, "angle_from_the_leaving_atom": 79}], "other_changing_bonds": [{"atoms": "F7–H20", "length_ang": 1.11, "bond_order": 0.44}, {"atoms": "O8–H20", "length_ang": 1.244, "bond_order": 0.39}]}, {"point": "intermediate 1", "what": "an adduct", "molecules": "Si₂H₁₀N₃F₂⁺ + 4 H₂O", "free_energy_at_25_C_kJ_per_mol": {"ωB97M-V": -97.4, "PBE0-D3(BJ)": -91.4, "r²SCAN-D4": -92.2, "LC-ωPBE-D3(BJ)": -94.0, "CCSD(T)": -105.4, "ωB97M-V in C-PCM": -106.2}, "energy_without_thermal_terms_by_ωB97M-V_kJ_per_mol": -176.5, "centre": "Si2", "centre's_charge": 1.9, "centre's_neighbours": [{"atoms": "Si2–N5", "group": "NH(Si), which leaves", "length_ang": 1.703, "bond_order": 0.84, "charge": -1.18, "hydrogen_bonds_accepted": 0}, {"atoms": "Si2–N1", "group": "NH₃", "length_ang": 1.845, "bond_order": 0.55, "charge": -0.81, "hydrogen_bonds_accepted": 0, "angle_from_the_leaving_atom": 122}, {"atoms": "Si2–N3", "group": "NH₃", "length_ang": 1.944, "bond_order": 0.47, "charge": -0.78, "hydrogen_bonds_accepted": 0, "angle_from_the_leaving_atom": 92}, {"atoms": "Si2–F4", "group": "F", "length_ang": 1.634, "bond_order": 0.61, "charge": -0.59, "hydrogen_bonds_accepted": 0, "angle_from_the_leaving_atom": 126}, {"atoms": "Si2–F7", "group": "F", "length_ang": 1.687, "bond_order": 0.52, "charge": -0.62, "hydrogen_bonds_accepted": 0, "angle_from_the_leaving_atom": 92}]}, {"point": "saddle 2", "what": "Between the two ends of its descents, Si2–O9 forms.", "unstable_mode_per_cm": "71i", "that_mode_mostly_changes": ["Si2–O9"], "free_energy_at_25_C_kJ_per_mol": {"ωB97M-V": -86.3, "PBE0-D3(BJ)": -74.4, "r²SCAN-D4": -79.1, "LC-ωPBE-D3(BJ)": -81.8, "CCSD(T)": -91.3, "ωB97M-V in C-PCM": -90.3}, "energy_without_thermal_terms_by_ωB97M-V_kJ_per_mol": -163.4, "centre": "Si2", "centre's_charge": 1.9, "centre's_neighbours": [{"atoms": "Si2–N5", "group": "NH(Si), which leaves", "length_ang": 1.704, "bond_order": 0.79, "charge": -1.2, "hydrogen_bonds_accepted": 0}, {"atoms": "Si2–N1", "group": "NH₃", "length_ang": 1.886, "bond_order": 0.52, "charge": -0.77, "hydrogen_bonds_accepted": 0, "angle_from_the_leaving_atom": 108}, {"atoms": "Si2–N3", "group": "NH₃", "length_ang": 1.874, "bond_order": 0.54, "charge": -0.77, "hydrogen_bonds_accepted": 0, "angle_from_the_leaving_atom": 109}, {"atoms": "Si2–F4", "group": "F", "length_ang": 1.664, "bond_order": 0.55, "charge": -0.62, "hydrogen_bonds_accepted": 0, "angle_from_the_leaving_atom": 102}, {"atoms": "Si2–F7", "group": "F", "length_ang": 1.688, "bond_order": 0.51, "charge": -0.6, "hydrogen_bonds_accepted": 1, "angle_from_the_leaving_atom": 98}, {"atoms": "Si2–O9", "group": "OH₂", "length_ang": 2.846, "bond_order": 0.07, "charge": -0.79, "hydrogen_bonds_accepted": 0, "angle_from_the_leaving_atom": 177}]}, {"point": "intermediate 2", "what": "an adduct", "molecules": "Si₂H₁₂N₃OF₂⁺ + 3 H₂O", "free_energy_at_25_C_kJ_per_mol": {"ωB97M-V": -115.0, "PBE0-D3(BJ)": -102.8, "r²SCAN-D4": -111.6, "LC-ωPBE-D3(BJ)": -112.2, "CCSD(T)": -119.5, "ωB97M-V in C-PCM": -123.9}, "energy_without_thermal_terms_by_ωB97M-V_kJ_per_mol": -199.6, "centre": "Si2", "centre's_charge": 1.86, "centre's_neighbours": [{"atoms": "Si2–N5", "group": "NH(Si), which leaves", "length_ang": 1.766, "bond_order": 0.68, "charge": -1.2, "hydrogen_bonds_accepted": 0}, {"atoms": "Si2–N1", "group": "NH₃", "length_ang": 1.941, "bond_order": 0.46, "charge": -0.76, "hydrogen_bonds_accepted": 0, "angle_from_the_leaving_atom": 94}, {"atoms": "Si2–N3", "group": "NH₃", "length_ang": 1.95, "bond_order": 0.45, "charge": -0.75, "hydrogen_bonds_accepted": 0, "angle_from_the_leaving_atom": 93}, {"atoms": "Si2–F4", "group": "F", "length_ang": 1.683, "bond_order": 0.52, "charge": -0.64, "hydrogen_bonds_accepted": 0, "angle_from_the_leaving_atom": 95}, {"atoms": "Si2–F7", "group": "F", "length_ang": 1.69, "bond_order": 0.5, "charge": -0.63, "hydrogen_bonds_accepted": 0, "angle_from_the_leaving_atom": 93}, {"atoms": "Si2–O9", "group": "OH₂", "length_ang": 1.875, "bond_order": 0.43, "charge": -0.71, "hydrogen_bonds_accepted": 0, "angle_from_the_leaving_atom": 178}]}, {"point": "saddle 3", "what": "Between the two ends of its descents, H28 moves from O9 to O11.", "unstable_mode_per_cm": "505i", "that_mode_mostly_changes": ["O11–H28", "O9–H28"], "free_energy_at_25_C_kJ_per_mol": {"ωB97M-V": -104.3, "PBE0-D3(BJ)": -99.8, "r²SCAN-D4": -110.0, "LC-ωPBE-D3(BJ)": -107.9, "CCSD(T)": -104.3, "ωB97M-V in C-PCM": -101.6}, "energy_without_thermal_terms_by_ωB97M-V_kJ_per_mol": -188.4, "note": "By ωB97M-V, with the thermal terms, it lies under a neighbouring minimum, and so is no barrier from that side.", "centre": "Si2", "centre's_charge": 1.85, "centre's_neighbours": [{"atoms": "Si2–N5", "group": "NH(Si), which leaves", "length_ang": 1.801, "bond_order": 0.64, "charge": -1.18, "hydrogen_bonds_accepted": 1}, {"atoms": "Si2–N1", "group": "NH₃", "length_ang": 1.945, "bond_order": 0.46, "charge": -0.74, "hydrogen_bonds_accepted": 0, "angle_from_the_leaving_atom": 94}, {"atoms": "Si2–N3", "group": "NH₃", "length_ang": 1.949, "bond_order": 0.46, "charge": -0.75, "hydrogen_bonds_accepted": 0, "angle_from_the_leaving_atom": 93}, {"atoms": "Si2–F4", "group": "F", "length_ang": 1.705, "bond_order": 0.51, "charge": -0.64, "hydrogen_bonds_accepted": 0, "angle_from_the_leaving_atom": 177}, {"atoms": "Si2–F7", "group": "F", "length_ang": 1.695, "bond_order": 0.5, "charge": -0.63, "hydrogen_bonds_accepted": 0, "angle_from_the_leaving_atom": 92}, {"atoms": "Si2–O9", "group": "OH₂", "length_ang": 1.816, "bond_order": 0.48, "charge": -0.77, "hydrogen_bonds_accepted": 0, "angle_from_the_leaving_atom": 90}], "other_changing_bonds": [{"atoms": "O9–H28", "length_ang": 1.185, "bond_order": 0.44}, {"atoms": "O11–H28", "length_ang": 1.235, "bond_order": 0.4}]}, {"point": "intermediate 3", "what": "an adduct", "molecules": "Si₂H₁₁N₃OF₂ + H₃O⁺ + 2 H₂O", "free_energy_at_25_C_kJ_per_mol": {"ωB97M-V": -96.6, "PBE0-D3(BJ)": -91.5, "r²SCAN-D4": -101.4, "LC-ωPBE-D3(BJ)": -98.2, "CCSD(T)": -96.7, "ωB97M-V in C-PCM": -95.0}, "energy_without_thermal_terms_by_ωB97M-V_kJ_per_mol": -189.1, "centre": "Si2", "centre's_charge": 1.84, "centre's_neighbours": [{"atoms": "Si2–N5", "group": "NH(Si), which leaves", "length_ang": 1.812, "bond_order": 0.62, "charge": -1.17, "hydrogen_bonds_accepted": 1}, {"atoms": "Si2–N1", "group": "NH₃", "length_ang": 1.95, "bond_order": 0.46, "charge": -0.75, "hydrogen_bonds_accepted": 0, "angle_from_the_leaving_atom": 94}, {"atoms": "Si2–N3", "group": "NH₃", "length_ang": 1.96, "bond_order": 0.45, "charge": -0.75, "hydrogen_bonds_accepted": 0, "angle_from_the_leaving_atom": 93}, {"atoms": "Si2–F4", "group": "F", "length_ang": 1.714, "bond_order": 0.5, "charge": -0.65, "hydrogen_bonds_accepted": 0, "angle_from_the_leaving_atom": 179}, {"atoms": "Si2–F7", "group": "F", "length_ang": 1.709, "bond_order": 0.49, "charge": -0.64, "hydrogen_bonds_accepted": 0, "angle_from_the_leaving_atom": 91}, {"atoms": "Si2–O9", "group": "OH", "length_ang": 1.771, "bond_order": 0.54, "charge": -0.85, "hydrogen_bonds_accepted": 1, "angle_from_the_leaving_atom": 90}], "imaginary_modes_counted_as_real_per_cm": ["54i"]}, {"point": "saddle 4", "what": "Between the two ends of its descents, H16 moves from O11 to O8 and H23 moves from O8 to N5.", "unstable_mode_per_cm": "522i", "that_mode_mostly_changes": ["O11–H16", "O8–H16"], "free_energy_at_25_C_kJ_per_mol": {"ωB97M-V": -90.9, "PBE0-D3(BJ)": -89.0, "r²SCAN-D4": -100.9, "LC-ωPBE-D3(BJ)": -94.5, "CCSD(T)": -89.3, "ωB97M-V in C-PCM": -90.5}, "energy_without_thermal_terms_by_ωB97M-V_kJ_per_mol": -178.0, "centre": "Si2", "centre's_charge": 1.84, "centre's_neighbours": [{"atoms": "Si2–N5", "group": "NH(Si), which leaves", "length_ang": 1.841, "bond_order": 0.59, "charge": -1.13, "hydrogen_bonds_accepted": 1}, {"atoms": "Si2–N1", "group": "NH₃", "length_ang": 1.947, "bond_order": 0.46, "charge": -0.75, "hydrogen_bonds_accepted": 0, "angle_from_the_leaving_atom": 93}, {"atoms": "Si2–N3", "group": "NH₃", "length_ang": 1.96, "bond_order": 0.45, "charge": -0.75, "hydrogen_bonds_accepted": 0, "angle_from_the_leaving_atom": 92}, {"atoms": "Si2–F4", "group": "F", "length_ang": 1.713, "bond_order": 0.5, "charge": -0.65, "hydrogen_bonds_accepted": 0, "angle_from_the_leaving_atom": 179}, {"atoms": "Si2–F7", "group": "F", "length_ang": 1.715, "bond_order": 0.48, "charge": -0.64, "hydrogen_bonds_accepted": 0, "angle_from_the_leaving_atom": 90}, {"atoms": "Si2–O9", "group": "OH", "length_ang": 1.747, "bond_order": 0.58, "charge": -0.89, "hydrogen_bonds_accepted": 1, "angle_from_the_leaving_atom": 90}], "other_changing_bonds": [{"atoms": "N5–H23", "length_ang": 1.56, "bond_order": 0.23}, {"atoms": "O8–H16", "length_ang": 1.153, "bond_order": 0.48}, {"atoms": "O8–H23", "length_ang": 1.066, "bond_order": 0.6}, {"atoms": "O11–H16", "length_ang": 1.276, "bond_order": 0.36}]}, {"point": "intermediate 4", "what": "an adduct", "molecules": "Si₂H₁₂N₃OF₂⁺ + 3 H₂O", "free_energy_at_25_C_kJ_per_mol": {"ωB97M-V": -147.7, "PBE0-D3(BJ)": -137.3, "r²SCAN-D4": -143.9, "LC-ωPBE-D3(BJ)": -148.0, "CCSD(T)": -152.4, "ωB97M-V in C-PCM": -158.0}, "energy_without_thermal_terms_by_ωB97M-V_kJ_per_mol": -240.2, "centre": "Si2", "centre's_charge": 1.86, "centre's_neighbours": [{"atoms": "Si2–N5", "group": "NH₂(Si), which leaves", "length_ang": 1.948, "bond_order": 0.47, "charge": -0.93, "hydrogen_bonds_accepted": 0}, {"atoms": "Si2–N1", "group": "NH₃", "length_ang": 1.93, "bond_order": 0.48, "charge": -0.77, "hydrogen_bonds_accepted": 0, "angle_from_the_leaving_atom": 91}, {"atoms": "Si2–N3", "group": "NH₃", "length_ang": 1.939, "bond_order": 0.47, "charge": -0.76, "hydrogen_bonds_accepted": 0, "angle_from_the_leaving_atom": 176}, {"atoms": "Si2–F4", "group": "F", "length_ang": 1.684, "bond_order": 0.53, "charge": -0.63, "hydrogen_bonds_accepted": 0, "angle_from_the_leaving_atom": 90}, {"atoms": "Si2–F7", "group": "F", "length_ang": 1.699, "bond_order": 0.5, "charge": -0.63, "hydrogen_bonds_accepted": 0, "angle_from_the_leaving_atom": 89}, {"atoms": "Si2–O9", "group": "OH", "length_ang": 1.72, "bond_order": 0.6, "charge": -0.9, "hydrogen_bonds_accepted": 1, "angle_from_the_leaving_atom": 92}]}, {"point": "saddle 5", "what": "Between the two ends of its descents, Si2–N5 breaks.", "unstable_mode_per_cm": "46i", "that_mode_mostly_changes": ["Si2–N5"], "free_energy_at_25_C_kJ_per_mol": {"ωB97M-V": -121.0, "PBE0-D3(BJ)": -107.3, "r²SCAN-D4": -117.1, "LC-ωPBE-D3(BJ)": -114.0, "CCSD(T)": -127.1, "ωB97M-V in C-PCM": -129.0}, "energy_without_thermal_terms_by_ωB97M-V_kJ_per_mol": -199.2, "centre": "Si2", "centre's_charge": 1.95, "centre's_neighbours": [{"atoms": "Si2–N5", "group": "NH₂(Si), which leaves", "length_ang": 3.217, "bond_order": 0.04, "charge": -1.03, "hydrogen_bonds_accepted": 0}, {"atoms": "Si2–N1", "group": "NH₃", "length_ang": 1.907, "bond_order": 0.49, "charge": -0.76, "hydrogen_bonds_accepted": 0, "angle_from_the_leaving_atom": 79}, {"atoms": "Si2–N3", "group": "NH₃", "length_ang": 1.894, "bond_order": 0.51, "charge": -0.77, "hydrogen_bonds_accepted": 0, "angle_from_the_leaving_atom": 89}, {"atoms": "Si2–F4", "group": "F", "length_ang": 1.64, "bond_order": 0.58, "charge": -0.6, "hydrogen_bonds_accepted": 0, "angle_from_the_leaving_atom": 66}, {"atoms": "Si2–F7", "group": "F", "length_ang": 1.64, "bond_order": 0.57, "charge": -0.6, "hydrogen_bonds_accepted": 0, "angle_from_the_leaving_atom": 69}, {"atoms": "Si2–O9", "group": "OH", "length_ang": 1.629, "bond_order": 0.78, "charge": -0.94, "hydrogen_bonds_accepted": 0, "angle_from_the_leaving_atom": 172}]}, {"point": "the products' complex", "molecules": "SiH₈N₂O₂F₂ + SiH₆N⁺ + 2 H₂O", "free_energy_at_25_C_kJ_per_mol": {"ωB97M-V": -162.5, "PBE0-D3(BJ)": -149.6, "r²SCAN-D4": -162.3, "LC-ωPBE-D3(BJ)": -160.2, "CCSD(T)": -166.1, "ωB97M-V in C-PCM": -170.8}, "energy_without_thermal_terms_by_ωB97M-V_kJ_per_mol": -254.8, "centre": "Si2", "centre's_charge": 1.88, "centre's_neighbours": [{"atoms": "Si2–N5", "group": "NH₃(Si), which leaves", "length_ang": 3.676, "bond_order": 0, "charge": -0.8, "hydrogen_bonds_accepted": 0}, {"atoms": "Si2–N1", "group": "NH₃", "length_ang": 1.975, "bond_order": 0.44, "charge": -0.76, "hydrogen_bonds_accepted": 0}, {"atoms": "Si2–N3", "group": "NH₃", "length_ang": 1.97, "bond_order": 0.44, "charge": -0.76, "hydrogen_bonds_accepted": 0}, {"atoms": "Si2–F4", "group": "F", "length_ang": 1.692, "bond_order": 0.49, "charge": -0.63, "hydrogen_bonds_accepted": 0}, {"atoms": "Si2–F7", "group": "F", "length_ang": 1.697, "bond_order": 0.51, "charge": -0.65, "hydrogen_bonds_accepted": 0}, {"atoms": "Si2–O8", "group": "OH", "length_ang": 1.734, "bond_order": 0.6, "charge": -0.89, "hydrogen_bonds_accepted": 1}, {"atoms": "Si2–O9", "group": "OH", "length_ang": 1.753, "bond_order": 0.56, "charge": -0.86, "hydrogen_bonds_accepted": 2}]}], "another_path": {"mechanism": "associative: the centre takes a new group, and the bond breaks afterwards", "points": ["the reactants' complex", {"point": "saddle 6", "what": "Between the two ends of its descents, Si2–F7 forms, H20 moves from O10 to O11 and H25 moves from F7 to O10.", "unstable_mode_per_cm": "99i", "that_mode_mostly_changes": ["Si2–F7", "O10–H25"], "free_energy_at_25_C_kJ_per_mol": {"ωB97M-V": -5.6, "PBE0-D3(BJ)": -5.6, "r²SCAN-D4": -7.6, "LC-ωPBE-D3(BJ)": -3.5, "CCSD(T)": -4.7, "ωB97M-V in C-PCM": -12.2}, "energy_without_thermal_terms_by_ωB97M-V_kJ_per_mol": -71.1, "centre": "Si2", "centre's_charge": 1.89, "centre's_neighbours": [{"atoms": "Si2–N5", "group": "NH(Si), which leaves", "length_ang": 1.687, "bond_order": 0.84, "charge": -1.19, "hydrogen_bonds_accepted": 0}, {"atoms": "Si2–N1", "group": "NH₂", "length_ang": 1.704, "bond_order": 0.83, "charge": -1.01, "hydrogen_bonds_accepted": 1, "angle_from_the_leaving_atom": 126}, {"atoms": "Si2–N3", "group": "NH₃", "length_ang": 1.824, "bond_order": 0.57, "charge": -0.8, "hydrogen_bonds_accepted": 0, "angle_from_the_leaving_atom": 112}, {"atoms": "Si2–F4", "group": "F", "length_ang": 1.624, "bond_order": 0.61, "charge": -0.59, "hydrogen_bonds_accepted": 0, "angle_from_the_leaving_atom": 103}, {"atoms": "Si2–F7", "group": "FH", "length_ang": 2.493, "bond_order": 0.11, "charge": -0.6, "hydrogen_bonds_accepted": 0, "angle_from_the_leaving_atom": 79}], "other_changing_bonds": [{"atoms": "F7–H25", "length_ang": 1.11, "bond_order": 0.44}, {"atoms": "O10–H25", "length_ang": 1.241, "bond_order": 0.39}], "other_imaginary_modes_counted_as_real_per_cm": ["6i"]}, {"point": "intermediate 5", "what": "an adduct", "molecules": "Si₂H₉N₃F₂ + H₃O⁺ + 3 H₂O", "free_energy_at_25_C_kJ_per_mol": {"ωB97M-V": -66.9, "PBE0-D3(BJ)": -65.9, "r²SCAN-D4": -71.1, "LC-ωPBE-D3(BJ)": -65.1, "CCSD(T)": -70.7, "ωB97M-V in C-PCM": -70.0}, "energy_without_thermal_terms_by_ωB97M-V_kJ_per_mol": -143.6, "centre": "Si2", "centre's_charge": 1.87, "centre's_neighbours": [{"atoms": "Si2–N5", "group": "NH(Si), which leaves", "length_ang": 1.714, "bond_order": 0.81, "charge": -1.18, "hydrogen_bonds_accepted": 0}, {"atoms": "Si2–N1", "group": "NH₂", "length_ang": 1.764, "bond_order": 0.7, "charge": -0.97, "hydrogen_bonds_accepted": 1, "angle_from_the_leaving_atom": 126}, {"atoms": "Si2–N3", "group": "NH₃", "length_ang": 1.97, "bond_order": 0.44, "charge": -0.78, "hydrogen_bonds_accepted": 0, "angle_from_the_leaving_atom": 92}, {"atoms": "Si2–F4", "group": "F", "length_ang": 1.697, "bond_order": 0.51, "charge": -0.63, "hydrogen_bonds_accepted": 0, "angle_from_the_leaving_atom": 93}, {"atoms": "Si2–F7", "group": "F", "length_ang": 1.66, "bond_order": 0.56, "charge": -0.58, "hydrogen_bonds_accepted": 1, "angle_from_the_leaving_atom": 120}]}, {"point": "saddle 7", "what": "Between the two ends of its descents, H24 moves from O9 to O11 and H28 moves from O11 to N1.", "unstable_mode_per_cm": "296i", "that_mode_mostly_changes": ["O9–H24", "O11–H24", "N1–H28"], "free_energy_at_25_C_kJ_per_mol": {"ωB97M-V": -57.9, "PBE0-D3(BJ)": -58.7, "r²SCAN-D4": -64.6, "LC-ωPBE-D3(BJ)": -57.1, "CCSD(T)": -60.5, "ωB97M-V in C-PCM": -61.7}, "energy_without_thermal_terms_by_ωB97M-V_kJ_per_mol": -131.2, "centre": "Si2", "centre's_charge": 1.87, "centre's_neighbours": [{"atoms": "Si2–N5", "group": "NH(Si), which leaves", "length_ang": 1.718, "bond_order": 0.8, "charge": -1.18, "hydrogen_bonds_accepted": 0}, {"atoms": "Si2–N1", "group": "NH₂", "length_ang": 1.757, "bond_order": 0.71, "charge": -0.98, "hydrogen_bonds_accepted": 1, "angle_from_the_leaving_atom": 128}, {"atoms": "Si2–N3", "group": "NH₃", "length_ang": 1.971, "bond_order": 0.44, "charge": -0.78, "hydrogen_bonds_accepted": 0, "angle_from_the_leaving_atom": 91}, {"atoms": "Si2–F4", "group": "F", "length_ang": 1.699, "bond_order": 0.5, "charge": -0.63, "hydrogen_bonds_accepted": 0, "angle_from_the_leaving_atom": 92}, {"atoms": "Si2–F7", "group": "F", "length_ang": 1.658, "bond_order": 0.56, "charge": -0.58, "hydrogen_bonds_accepted": 1, "angle_from_the_leaving_atom": 119}], "other_changing_bonds": [{"atoms": "N1–H28", "length_ang": 1.58, "bond_order": 0.21}, {"atoms": "O9–H24", "length_ang": 1.292, "bond_order": 0.35}, {"atoms": "O11–H24", "length_ang": 1.138, "bond_order": 0.49}, {"atoms": "O11–H28", "length_ang": 1.053, "bond_order": 0.62}]}, "intermediate 1", "saddle 2", "intermediate 2", "saddle 3", "intermediate 3", "saddle 4", "intermediate 4", "saddle 5", "the products' complex"]}, "net_reaction": {"about": "That bond's reaction with the neutral reagent, between separate molecules in the continuum with no explicit water, each at 1 mol/L but for water, which is pure. Against eight measured equilibria, ωB97M-V's net reactions are 28 kJ/mol (109%) too favourable for the four in which HF replaces a borate's OH, and 6 (47%) off on average for the rest. Against the NBS tables (Wagman et al., J. Phys. Chem. Ref. Data 11, Suppl. 2, 1982), ωB97M-V in SMD hydrates a lone HF 14 kJ/mol (43%) too weakly, and a water 4 kJ/mol (16%) too strongly, which by itself makes the side with HF too high.", "smiles": "F + N[Si](N)(F)N[SiH3] >> N[SiH3] + N[Si](N)(F)F", "free_energy_at_25_C_kJ_per_mol": {"ωB97M-V": -77.1, "PBE0-D3(BJ)": -72.6, "r²SCAN-D4": -81.5, "LC-ωPBE-D3(BJ)": -72.2, "CCSD(T)": -76.4, "ωB97M-V in C-PCM": -78.3}, "energy_without_thermal_terms_by_ωB97M-V_kJ_per_mol": -70.9}, "other_saddles_or_held_points": {"about": "These are the structures' own B3LYP-D4 energies, with no thermal terms, above the reactants' complex. None is on the paths above.", "list": [{"between": ["intermediate 4", "intermediate 2"], "is_a_saddle": true, "energy_kJ_per_mol": -63.6, "changing_bonds_ang": ["N–H 1.55", "O–H 1.20", "O–H 1.07", "O–H 1.55", "O–H 1.22", "O–H 1.03"]}, {"between": ["intermediate 4", "an adduct"], "is_a_saddle": true, "energy_kJ_per_mol": -31.0, "changing_bonds_ang": ["Si–F 2.65"]}, {"between": ["an adduct", "an adduct"], "is_a_saddle": true, "energy_kJ_per_mol": -25.2, "changing_bonds_ang": ["N–H 1.27", "F–H 1.28", "O–H 1.26", "O–H 1.10"]}, {"between": ["an adduct", "an adduct"], "is_a_saddle": true, "energy_kJ_per_mol": 6.2, "changing_bonds_ang": ["N–H 1.69", "N–H 1.68", "O–H 1.03", "O–H 1.17", "O–H 1.02", "O–H 1.26"]}, {"between": ["an adduct", "an adduct"], "is_a_saddle": true, "energy_kJ_per_mol": 9.5, "changing_bonds_ang": ["O–H 1.16", "O–H 1.26"]}, {"between": ["an adduct", "an adduct"], "is_a_saddle": true, "energy_kJ_per_mol": 11.5, "changing_bonds_ang": ["N–H 1.38", "F–H 1.08", "O–H 1.28", "O–H 1.15"]}, {"between": ["the reactants' complex", "an adduct"], "is_a_saddle": true, "energy_kJ_per_mol": 17.3, "changing_bonds_ang": ["Si–O 2.44"]}]}, "starts_in_the_search": 8764, "series": ["Si–NHSiH₃, with NH₂ or F on the centre, in which what changes is the number of F groups on the centre", "Si(NH₂)₂F–NHSiH₃ with each etchant"], "structures_ang": {"the separate cluster": ["N 1.978 -0.869 -0.623", "Si 0.960 0.347 0.002", "N 0.680 -0.005 1.632", "F 1.819 1.703 -0.305", "N -0.572 0.676 -0.695", "Si -2.114 -0.007 -0.296", "H 1.685 -1.843 -0.571", "H 2.507 -0.700 -1.476", "H 1.382 -0.459 2.212", "H -0.009 0.494 2.191", "H -0.570 1.290 -1.511", "H -3.070 0.368 -1.366", "H -2.635 0.493 1.004", "H -2.042 -1.488 -0.196"], "the reactants' complex": ["N 0.405 1.295 -0.651", "Si 0.248 -0.260 -1.569", "N -1.358 -0.736 -1.320", "F 0.617 0.195 -3.065", "N 1.370 -1.402 -1.063", "Si 2.875 -1.965 -1.748", "F 0.657 -1.903 1.903", "O -1.586 -1.277 1.487", "O 1.576 0.677 1.807", "O -2.106 2.487 -0.078", "O -1.965 1.204 2.392", "H 1.042 1.959 -1.111", "H 0.807 1.121 0.312", "H -1.647 -1.641 -1.698", "H -2.105 -0.051 -1.454", "H 1.167 -1.789 -0.132", "H 2.835 -3.437 -1.931", "H 3.059 -1.297 -3.054", "H 4.009 -1.638 -0.849", "H -0.383 -1.636 1.741", "H -1.599 -1.127 0.508", "H -1.729 -0.366 1.880", "H 1.214 1.160 2.565", "H 1.318 -0.260 1.954", "H -2.860 2.189 -0.613", "H -2.162 3.456 -0.078", "H -0.507 1.791 -0.512", "H -1.161 1.532 2.824", "H -2.032 1.721 1.555"], "saddle 1": ["N 1.057 0.753 0.108", "Si 0.730 -0.638 -1.025", "N -0.895 -1.120 -0.891", "F 0.752 0.221 -2.406", "N 2.063 -1.658 -1.201", "Si 3.224 -1.730 -2.501", "F 0.772 -1.779 1.177", "O -0.846 -1.190 2.781", "O -2.453 2.845 1.571", "O -0.614 2.879 -0.496", "O -2.482 0.076 1.219", "H 2.019 1.104 0.009", "H 0.940 0.499 1.095", "H -1.097 -1.985 -0.392", "H -1.438 -1.081 -1.755", "H 2.220 -2.316 -0.438", "H 4.225 -2.754 -2.124", "H 2.586 -2.108 -3.787", "H 3.895 -0.421 -2.695", "H 0.011 -1.536 1.948", "H -1.288 -1.971 3.151", "H -1.547 -0.674 2.254", "H -2.097 3.152 2.420", "H -3.300 3.309 1.468", "H -1.308 2.930 0.202", "H -1.096 2.700 -1.318", "H 0.412 1.568 -0.095", "H -2.464 1.053 1.325", "H -1.982 -0.129 0.395"], "intermediate 1": ["N -0.670 -1.396 0.446", "Si -0.631 -0.929 -1.339", "N 1.150 -0.214 -1.031", "F 0.091 -2.090 -2.233", "N -1.197 0.577 -1.900", "Si -2.819 0.969 -2.402", "F -2.139 -1.655 -1.555", "O 0.890 2.462 0.234", "O -0.225 0.843 2.121", "O 1.922 -0.554 3.159", "O 1.996 -2.221 1.000", "H 2.085 -1.684 1.828", "H -0.649 -0.559 1.077", "H 1.152 0.684 -0.518", "H 1.623 -0.034 -1.923", "H 1.172 0.013 2.860", "H -3.254 0.188 -3.585", "H -3.808 0.759 -1.316", "H -2.805 2.409 -2.762", "H -1.500 -1.944 0.690", "H 1.649 3.005 0.501", "H 2.362 -3.094 1.201", "H 0.313 3.061 -0.265", "H 0.115 1.536 1.505", "H 1.749 -0.871 -0.510", "H 2.674 0.050 3.256", "H 0.175 -1.946 0.715", "H -0.874 1.279 2.692", "H -0.543 1.357 -1.944"], "saddle 2": ["N -1.946 0.816 1.582", "Si -0.286 1.056 0.719", "N 0.535 1.066 -0.965", "F -0.759 2.626 0.434", "N 0.913 1.274 1.911", "Si 1.788 0.068 2.797", "F -0.231 -0.628 0.630", "O 2.942 -0.498 -1.035", "O -2.369 0.599 -1.166", "O 0.205 -2.505 -1.405", "O -1.914 -1.506 -2.846", "H -1.949 0.014 2.222", "H -2.237 1.644 2.114", "H 1.370 0.443 -1.004", "H -0.119 0.753 -1.690", "H 3.001 -1.115 -0.288", "H 0.882 -0.830 3.558", "H 2.616 -0.791 1.911", "H 2.679 0.777 3.747", "H -2.662 0.641 0.863", "H -2.279 -0.159 -1.798", "H 3.104 -1.046 -1.819", "H 1.112 2.240 2.172", "H -2.662 1.350 -1.702", "H 0.842 2.007 -1.234", "H 1.058 -2.271 -1.802", "H 0.125 -1.906 -0.638", "H -1.151 -1.935 -2.386", "H -2.605 -2.185 -2.880"], "intermediate 2": ["N -1.554 1.994 0.708", "Si 0.101 0.990 0.567", "N 1.655 -0.145 0.249", "F 0.532 1.919 -0.768", "N 0.947 1.996 1.746", "Si 1.057 1.781 3.443", "F -0.450 -0.088 1.746", "O -0.044 -0.360 -3.124", "O -0.826 -0.101 -0.645", "O -0.265 -3.125 -2.934", "O -0.973 -2.683 -0.281", "H -1.384 2.996 0.577", "H -2.266 1.717 0.027", "H 1.878 -0.707 1.077", "H 1.563 -0.799 -0.534", "H -0.641 -0.010 -3.803", "H -0.265 1.805 4.131", "H 1.705 0.498 3.838", "H 1.876 2.890 4.001", "H -1.974 1.890 1.637", "H -0.946 -1.075 -0.408", "H -0.119 -1.341 -3.188", "H 1.437 2.805 1.370", "H -0.541 -0.087 -1.613", "H 2.481 0.431 0.059", "H -0.924 -3.554 -3.505", "H 0.555 -3.624 -3.081", "H -0.768 -2.965 -1.204", "H -1.850 -3.048 -0.087"], "saddle 3": ["N -1.295 0.130 1.014", "Si 0.572 -0.411 1.084", "N 2.389 -1.072 1.329", "F 0.061 -1.707 2.066", "N 1.109 0.900 -0.030", "Si 1.748 2.416 0.519", "F 0.747 0.578 2.450", "O -0.880 1.632 -1.931", "O 0.382 -1.522 -0.340", "O -3.445 -1.720 -1.292", "O -1.033 -1.000 -2.231", "H -1.401 1.142 0.898", "H -1.825 -0.307 0.253", "H 2.420 -1.943 1.868", "H 2.970 -0.396 1.836", "H -1.040 0.001 -2.266", "H 2.914 2.307 1.439", "H 0.697 3.207 1.205", "H 2.199 3.174 -0.678", "H -1.778 -0.119 1.883", "H 0.190 -2.440 -0.092", "H -0.428 2.128 -2.631", "H -0.189 1.475 -1.232", "H -3.338 -2.243 -0.481", "H 2.862 -1.256 0.439", "H -3.988 -0.961 -1.024", "H 1.616 0.541 -0.842", "H -0.291 -1.268 -1.281", "H -1.948 -1.264 -1.931"], "intermediate 3": ["N -1.331 0.016 0.965", "Si 0.559 -0.454 1.072", "N 2.402 -1.024 1.416", "F 0.062 -1.785 2.031", "N 1.094 0.939 0.044", "Si 1.614 2.457 0.699", "F 0.634 0.510 2.482", "O -0.779 1.603 -1.954", "O 0.489 -1.493 -0.360", "O -3.212 -1.537 -1.083", "O -0.973 -0.931 -2.297", "H -1.871 -0.567 0.314", "H -1.774 -0.089 1.882", "H 2.441 -1.910 1.928", "H 2.919 -0.339 1.976", "H -0.949 0.094 -2.300", "H 2.733 2.374 1.679", "H 0.483 3.161 1.352", "H 2.090 3.299 -0.433", "H -1.480 0.988 0.679", "H 0.317 -2.421 -0.142", "H -0.305 2.103 -2.638", "H -0.118 1.468 -1.214", "H -3.442 -2.480 -1.083", "H 2.931 -1.160 0.549", "H -4.017 -1.079 -1.375", "H 1.677 0.635 -0.738", "H -0.311 -1.192 -1.504", "H -1.884 -1.187 -1.947"], "saddle 4": ["N -1.331 -0.032 0.936", "Si 0.562 -0.474 1.053", "N 2.425 -0.962 1.419", "F 0.101 -1.786 2.052", "N 1.071 0.942 -0.009", "Si 1.562 2.469 0.688", "F 0.608 0.533 2.440", "O -0.670 1.428 -1.908", "O 0.533 -1.516 -0.349", "O -3.293 -1.465 -1.032", "O -1.013 -0.917 -2.389", "H -1.857 -0.602 0.260", "H -1.777 -0.180 1.845", "H 2.490 -1.900 1.826", "H 2.872 -0.325 2.085", "H -0.881 0.341 -2.229", "H 2.666 2.368 1.676", "H 0.399 3.135 1.319", "H 2.042 3.330 -0.427", "H -1.505 0.946 0.687", "H 0.378 -2.443 -0.119", "H -0.208 1.891 -2.627", "H 0.029 1.296 -1.114", "H -3.579 -2.392 -1.016", "H 3.005 -0.969 0.576", "H -4.093 -0.959 -1.243", "H 1.758 0.627 -0.700", "H -0.384 -1.237 -1.668", "H -1.910 -1.149 -2.033"], "intermediate 4": ["N -1.213 -0.143 0.487", "Si 0.539 -0.376 1.262", "N -0.072 -2.032 2.067", "F 2.056 -0.585 1.963", "N 1.101 1.354 0.569", "Si 0.872 2.832 1.586", "F -0.036 0.413 2.653", "O -0.636 1.631 -1.736", "O 0.986 -1.165 -0.199", "O -0.523 -2.370 -2.091", "O -0.779 -0.208 -3.735", "H -1.199 0.509 -0.320", "H -1.604 -1.019 0.124", "H -0.195 -2.782 1.380", "H -0.956 -1.945 2.580", "H -0.716 1.026 -2.518", "H 1.618 2.664 2.845", "H -0.577 3.020 1.785", "H 1.430 3.962 0.807", "H -1.891 0.226 1.160", "H 1.915 -1.432 -0.242", "H -1.162 2.417 -1.945", "H 0.647 1.513 -0.352", "H -0.714 -1.041 -3.200", "H 0.618 -2.370 2.746", "H -0.026 -3.114 -2.462", "H 2.098 1.254 0.341", "H 0.063 -1.986 -1.389", "H -1.646 -0.249 -4.166"], "saddle 5": ["N 1.880 -1.958 -0.503", "Si 0.473 -0.753 -0.051", "N -0.775 0.666 0.073", "F -0.251 -1.186 -1.457", "N 1.717 0.679 -2.650", "Si 2.704 2.001 -2.143", "F 1.637 0.323 0.369", "O -3.545 -0.404 0.242", "O -0.023 -1.658 1.209", "O -2.232 -0.918 2.587", "O -0.946 1.534 2.884", "H 2.555 -2.072 0.261", "H 1.533 -2.894 -0.740", "H -0.611 1.379 -0.646", "H -1.752 0.344 -0.037", "H 0.793 0.884 -3.030", "H 3.878 1.462 -1.414", "H 3.230 2.861 -3.245", "H 1.894 2.871 -1.256", "H 2.409 -1.623 -1.316", "H -3.814 -1.169 -0.291", "H -4.309 0.194 0.227", "H 2.148 -0.061 -3.205", "H -0.819 -1.413 1.746", "H -0.726 1.143 0.993", "H -2.652 -1.536 3.205", "H -2.864 -0.792 1.840", "H -0.118 1.419 3.373", "H -1.415 0.675 2.976"], "the products' complex": ["N 0.364 -2.885 -0.687", "Si 0.861 -1.045 -0.168", "N 0.985 -0.733 -2.110", "F -0.771 -0.618 -0.298", "N -0.896 1.852 1.257", "Si -2.303 1.895 0.095", "F 2.479 -1.556 -0.196", "O 0.648 -1.467 1.500", "O 1.295 0.633 0.100", "O -1.059 -0.208 3.136", "O 1.306 2.436 -1.953", "H -0.575 -2.945 -1.091", "H 0.361 -3.487 0.141", "H 1.059 0.269 -2.321", "H 0.173 -1.076 -2.633", "H -0.017 1.475 0.807", "H -1.746 1.975 -1.266", "H -3.114 0.691 0.335", "H -3.050 3.121 0.441", "H 1.008 -3.317 -1.357", "H -0.444 -0.740 2.558", "H 1.457 -1.766 1.936", "H -1.072 1.194 2.061", "H 2.105 0.745 0.618", "H 1.813 -1.175 -2.522", "H -1.896 -0.696 3.136", "H -0.671 2.774 1.652", "H 1.296 1.877 -1.140", "H 0.402 2.776 -2.030"], "saddle 6": ["N 0.263 -0.407 -1.461", "Si 0.692 0.999 -0.598", "N 0.524 0.706 1.194", "F 2.313 0.994 -0.676", "N 0.298 2.583 -1.022", "Si 1.355 3.932 -1.353", "F -1.776 0.992 -0.242", "O 0.516 -2.786 0.074", "O 2.018 -1.523 1.975", "O -3.157 -0.890 0.037", "O -1.821 -2.620 1.453", "H 0.892 -0.638 -2.234", "H 0.443 -1.993 -0.520", "H 1.088 -0.121 1.532", "H -0.455 0.547 1.461", "H -0.701 2.785 -1.081", "H 0.490 5.120 -1.535", "H 2.160 3.713 -2.581", "H 2.293 4.158 -0.227", "H -2.662 -1.597 0.571", "H 0.750 -3.534 -0.495", "H -0.979 -2.795 0.962", "H 1.799 -1.841 2.864", "H 1.566 -2.145 1.357", "H -2.424 0.098 -0.126", "H -3.365 -1.288 -0.825", "H -0.703 -0.489 -1.776", "H -2.258 -3.482 1.539", "H 0.843 1.521 1.734"], "intermediate 5": ["N -0.558 -1.135 -1.007", "Si -1.055 0.220 0.008", "N -1.071 -0.994 1.559", "F -0.885 1.311 -1.280", "N -2.664 0.720 0.321", "Si -3.573 1.910 -0.558", "F 0.204 0.963 0.795", "O 1.768 -1.978 1.979", "O 3.495 0.161 -1.321", "O 2.277 2.403 -0.400", "O 1.926 -1.750 -0.639", "H -0.990 -2.037 -0.799", "H -0.677 -0.960 -2.007", "H -1.308 -0.492 2.421", "H -0.146 -1.421 1.725", "H -3.168 0.290 1.095", "H -3.740 1.560 -1.991", "H -4.918 1.965 0.071", "H -2.969 3.265 -0.487", "H -1.747 -1.761 1.479", "H 1.978 -2.850 2.352", "H 2.289 -1.346 2.500", "H 3.075 1.021 -1.050", "H 2.550 -0.983 -0.919", "H 3.596 0.212 -2.284", "H 1.953 3.006 -1.087", "H 1.472 2.016 -0.004", "H 0.903 -1.461 -0.832", "H 1.982 -1.852 0.361"], "saddle 7": ["N -0.586 -1.185 -1.017", "Si -1.175 0.334 -0.360", "N -0.525 -0.201 1.422", "F -1.638 0.861 -1.908", "N -2.731 0.676 0.282", "Si -4.094 1.301 -0.591", "F -0.013 1.516 -0.302", "O 2.019 -1.760 1.790", "O 3.285 -0.350 -0.131", "O 2.555 2.122 0.627", "O 1.826 -0.830 -2.013", "H -0.500 -1.978 -0.380", "H -1.093 -1.499 -1.847", "H -0.504 0.597 2.065", "H 0.424 -0.609 1.434", "H -2.907 0.503 1.270", "H -4.527 0.414 -1.700", "H -5.211 1.404 0.384", "H -3.851 2.652 -1.158", "H -1.130 -0.904 1.860", "H 1.899 -2.703 1.593", "H 2.390 -1.736 2.687", "H 2.914 -0.897 0.611", "H 2.531 -0.613 -1.146", "H 3.102 0.595 0.134", "H 2.943 2.864 0.139", "H 1.629 2.071 0.322", "H 0.864 -0.994 -1.617", "H 2.107 -1.651 -2.451"]}, "run_times": ["search by a learned potential (OrbMol-v2) plus a model of solvation (29 atoms): 944 s on 32 vCPUs (AMD EPYC).", "convergence of saddles, with the descents to their ends, by B3LYP-D4 in C-PCM water, in PySCF, 14 runs (29 atoms): 300 to 977 s each on 8 vCPUs (AMD EPYC, Intel Xeon).", "relaxation of the lowest candidates by B3LYP-D4 in C-PCM water, in PySCF, 7 runs (29 atoms): 215 to 490 s each on 8 vCPUs (AMD EPYC, Intel Xeon).", "vibrations by B3LYP-D4 in C-PCM water, in PySCF, 15 runs (14 to 29 atoms): 147 to 1,213 s each on 16 vCPUs (AMD EPYC, Intel Xeon).", "search by a learned potential (OrbMol-v2) plus a model of solvation, 2 runs (14 to 15 atoms): 185 to 392 s each on 16 vCPUs (AMD EPYC).", "relaxation of the lowest candidates by B3LYP-D4 in C-PCM water, in PySCF, 5 runs (2 to 15 atoms): 12 to 169 s each on 4 vCPUs (AMD EPYC, Intel Xeon).", "vibrations by B3LYP-D4 in C-PCM water, in PySCF, 4 runs (2 to 15 atoms): 7 to 311 s each on 4 vCPUs (AMD EPYC).", "search by a learned potential (OrbMol-v2) plus a model of solvation, 3 runs (2 to 9 atoms): 11 to 204 s each on 4 vCPUs (AMD EPYC).", "def2-TZVPD single points in PySCF, in four functionals in SMD water, and in ωB97M-V also in C-PCM and a vacuum, 19 runs (2 to 29 atoms): 11 to 1,612 s each on 4 vCPUs (AMD EPYC, Intel Xeon)."]}